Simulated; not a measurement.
{"formula": "In2S3", "space_group": "I4_1md", "property": "large polarons", "method": {"name": "r²SCAN+rVV10, by Fröhlich's model and Feynman's solution of it, from the band masses, the Born charges and the vibrations at Γ, with the response to a field in r²SCAN", "program": "dft", "known_error": "In our tests on six simple semiconductors and halides, the electrons' coupling lay within 20% of the value that follows from measurements in five (listed by Devreese, arXiv:cond-mat/0004497) and was half of it in CuCl (whose measured phonon we took from memory), and holes, edges of d or f bands and compounds of Pb, Bi or Po weren't tested."}, "notes": ["Spin–orbit coupling is left out. Where an edge is made of the levels of In, other than s levels, it can change that carrier's mass severalfold, and the other values change with the mass.", "Masses are in electron masses, at the polar phonons' energy from each band edge, and α is the Fröhlich coupling. The model leaves out short-range forces, which can trap a carrier whatever its α.", "The remaining notes are on the crystal's structure and ground state.", "The gap in r²SCAN+rVV10 is typically 20 to 30% too narrow, by our tests."], "values": {"electron_frohlich_coupling": 1.14, "electron_polaron_binding_meV": 32, "electron_polaron_mass_m_e": 0.36, "hole_frohlich_coupling": 2.37, "hole_polaron_binding_meV": 68, "hole_polaron_mass_m_e": 2.5, "mean_longitudinal_polar_phonon_meV": 28}, "structure": {"cell": {"a": 7.224, "c": 11.431}, "sites": [["In", "8b", 0, 0.2365, 0], ["S", "4a", 0, 0, 0.621], ["S", "8b", 0, 0.2473, 0.216]], "relaxed_in": "r²SCAN+rVV10", "starting_structure": "a calculated one from the Alexandria database"}, "ground_state": {"method": "r²SCAN+rVV10", "program": "dft", "energy_above_hull_meV_per_atom": 108, "magnetic_order": "none"}, "notes_on_the_results": {"notes": ["ε∞ is 4.44 and ε₀ is 7.41, and 1/ε∞ − 1/ε₀, as a mean over directions, is 0.0898. The longitudinal polar modes that screen most lie between 9 and 45 meV. One mean stands for them only roughly.", "Electrons, at Γ: the conductivity mass is 0.30, and α uses ⟨√m⟩² = 0.30. Summed over the polar modes, α is 1.14, and with a mean phonon of 28 meV the length √(ħ/2mω) is 21.5 Å. The polaron is bound by 32.1 meV, and its mass is 0.36.", "Holes, at Γ: the conductivity mass is 1.4, and α uses ⟨√m⟩² = 1.3, over 2 bands. Summed over the polar modes, α is 2.37, and with a mean phonon of 28 meV the length √(ħ/2mω) is 10.1 Å. The polaron is bound by 68.5 meV, and its mass is 2.5. With the band's anisotropy, the coupling is taken to add to the polaron's mass as α = 2.80 would in a round band. The bands' mixing, which is left out, would make the polaron heavier. By direction and band, the masses run from about 0.29 to 3.8 or more, so one mass stands for them only roughly.", "The remaining notes are on the crystal's structure and ground state.", "The crystal lies 108 meV per atom above another structure of this formula, a measured one (COD 4000813) in space group I4_1/amd."]}, "run_times": {"this_property": ["r²SCAN+rVV10 finite-difference Γ-point phonons with their ground state (10 atoms, 75 k-points): 1.7 min on 16 vCPUs (Intel Xeon).", "r²SCAN DFPT permittivity and Born charges with their ground state (10 atoms, 75 k-points, further k-points of its own for the field's response): 14 s on 16 vCPUs (Intel Xeon).", "r²SCAN+rVV10 single point with band energies, 4 runs (10 atoms, 32 k-points): from 9 s (bands at 4 k-points) to 28 s (bands at 49 k-points) on 4 vCPUs (Intel Xeon), summing to 55 s.", "Together these used 34 vCPU-minutes."]}}